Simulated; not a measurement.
{"property": "how strain changes a point defect's energies", "host": "fluorite-type NiSi2", "formula": "NiSi2", "defect": "B on a site of Si", "symbol": "B_Si", "method": "Plane-wave PAW DFT, in a supercell of 96 sites with 6×6×6 k-points, Methfessel–Paxton smearing of 0.2 eV and the defect's own symmetry, at 0 K and without vibrations, dispersion or spin–orbit coupling. It started on that site and was rattled and relaxed, and no other site was searched. PBEsol relaxed the atoms to 0.005 eV/Å without strain, and to 0.01 at each strain of the series. r²SCAN and RPBE each moved the atoms again, without strain. Each method has its own lattice and elastic constants, and its cutoff's middle is 390 eV in PBEsol, 570 eV in r²SCAN and 390 eV in RPBE. Each relaxed cell was searched for lower electronic states of that symmetry. A strained one starts from the unstrained structure and magnetic order, so another form may come lower under strain. Dipoles come from the stress less the perfect supercell's, averaged over the defect's own symmetry.", "known_error": "On about 4×4×4 k-points the main method (PBEsol, or RPBE in Fe, Co and Ni) missed 63 measured volumes of solutes and vacancies in elemental metals by just over 25% of their mean size on average, with every clear sign right, which narrowly fails a mark that was set beforehand. It was worst in iron and for both vacancies that were checked, whose contractions came out about twice the measured ones. No compound was checked. The series' departures from straight lines depend on the k-mesh, and are unsure.", "definitions": "Strain and stress are positive in tension. The conventional cell's a lies along x and its b in the plane of x and y, and tensors are listed as xx, yy, zz, yz, xz and xy. The elastic dipole is minus the formation energy's slope in the strain, with the atoms' chemical potentials fixed. The relaxation volume is that energy's slope in the pressure, where 1 Å³ is 6.24 meV/GPa. It's the crystal's change of volume at a fixed number of sites. An atom's listed neighbours are only its nearest, and may leave out bonds that are over about a tenth longer. Under biaxial strain the crystal is a film on the named plane with a free face, and under uniaxial stress a bar along the named direction with free sides, both by linear elasticity.", "notes": [], "host_crystal": {"space_group": "Fm-3m", "a_b_c_Å": {"PBEsol": [5.39, 5.39, 5.39], "r²SCAN": [5.386, 5.386, 5.386], "RPBE": [5.479, 5.479, 5.479]}, "volume_per_atom_Å3": {"PBEsol": 13.05, "r²SCAN": 13.02, "RPBE": 13.7}, "bulk_modulus_GPa": {"PBEsol": 160, "r²SCAN": 162, "RPBE": 138}, "elastic_constants_in_PBEsol_GPa": {"C11": 198, "C12": 141, "C44": 81}}, "structure_in_PBEsol": {"point_group_within_0.04_Å": "-43m", "in_words": "One B has 4 Ni at 2.26 Å, and lies on a site of Si, which in the perfect crystal has 4 neighbours at a mean 2.33 Å.", "nearest_atoms_Å": ["B 0.00 0.00 0.00", "Ni -1.31 -1.31 -1.31", "Ni 1.31 1.31 -1.31", "Ni 1.31 -1.31 1.31", "Ni -1.31 1.31 1.31"]}, "Bader_charges_and_volumes_in_PBEsol": "B -0.10 e and 10.3 Å³; the perfect host's Ni -0.98 e and 13.4 Å³; the perfect host's Si +0.49 e and 12.9 Å³", "elastic_dipole_eV": {"PBEsol": [-8.3, -8.3, -8.3, 0.0, 0.0, 0.0], "r²SCAN": [-8.4, -8.4, -8.4, 0.0, 0.0, 0.0], "RPBE": [-7.6, -7.6, -7.6, 0.0, 0.0, 0.0]}, "relaxation_volume_Å3": {"PBEsol": -8.3, "r²SCAN": -8.3, "RPBE": -8.9}, "slopes_of_the_formation_energy": {"meV_per_%_of_biaxial_strain": {"(0 0 1)": {"PBEsol": 48, "r²SCAN": 51, "RPBE": 44}}, "meV_per_%_of_strain_under_uniaxial_stress": {"[1 0 0]": {"PBEsol": 14, "r²SCAN": 15, "RPBE": 13}}}, "agreement_of_the_methods": "Each of the defect's volumes and slopes has 3 methods. Of the 3 that aren't close to zero, they agree on every sign, and their range is a median 14% of the largest size.", "series_in_PBEsol": {"hydrostatic_pressure": {"volume_change_%": [-1.5, 0.0, 1.5], "pressure_GPa": [2.49, 0.0, -2.32], "defect": {"change_in_formation_energy_meV": [-128, 0, 122], "mean_distance_from_B_to_its_4_nearest_Ni_Å": [2.252, 2.264, 2.275]}}, "biaxial_strain_on_(0 0 1)": {"strain_%": [-2.0, -1.0, 0.0, 1.0, 2.0], "stress_GPa": [-3.0, -1.44, 0.0, 1.37, 2.76], "volume_change_per_unit_strain": 0.57, "defect": {"change_in_formation_energy_meV": [-124, -52, 0, 46, 81], "mean_distance_from_B_to_its_4_nearest_Ni_Å": [2.256, 2.26, 2.264, 2.268, 2.273]}}, "uniaxial_stress_along_[1 0 0]": {"strain_%": [-1.0, 0.0, 1.0], "stress_GPa": [-0.8, 0.0, 0.81], "volume_change_per_unit_strain": 0.17, "defect": {"change_in_formation_energy_meV": [-14, 0, 13], "mean_distance_from_B_to_its_4_nearest_Ni_Å": [2.263, 2.264, 2.265]}}}, "run_times": ["PBEsol relaxation, in the DFT code (96 atoms): 17 s on 16 vCPUs (AMD EPYC).", "PBEsol relaxation and search for lower states of the perfect supercell, in the DFT code (96 atoms): 55 s on 16 vCPUs (AMD EPYC).", "PBEsol relaxation and search for lower states, in the DFT code (96 atoms): 88 s on 16 vCPUs (AMD EPYC).", "PBEsol relaxations and searches for lower states under strain of the perfect supercell, in the DFT code, 3 runs (96 atoms): 97 to 246 s each on 16 vCPUs (AMD EPYC).", "PBEsol relaxations and searches for lower states under strain, in the DFT code, 3 runs (96 atoms): 203 to 589 s each on 16 vCPUs (AMD EPYC).", "r²SCAN relaxation and search for lower states of the perfect supercell, in the DFT code (96 atoms): 91 s on 16 vCPUs (AMD EPYC).", "r²SCAN relaxation and search for lower states, in the DFT code (96 atoms): 230 s on 16 vCPUs (AMD EPYC).", "RPBE relaxation and search for lower states of the perfect supercell, in the DFT code (96 atoms): 55 s on 16 vCPUs (AMD EPYC).", "RPBE relaxation and search for lower states, in the DFT code (96 atoms): 131 s on 16 vCPUs (AMD EPYC)."]}